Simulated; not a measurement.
{"formula": "Ga2S3", "space_group": "Imm2", "property": "point defect", "of": {"defect": "S vacancy", "site": ["S", "2a", 0, 0, 0.2434]}, "method": {"name": "DD-RSH-CAM supercell at one k-point, with the atoms held where r²SCAN left them after a search in PBEsol, and corrected for its size", "program": "VASP 6.6.1, with our DFT code for the band gap and the permittivities, and pydefect 0.10.1 for the correction", "known_error": "Seven anion vacancies' levels were 0.2 eV from measured ones on average."}, "notes": ["The remaining notes are on the crystal's structure and ground state.", "The gap in r²SCAN is typically 20 to 30% too narrow, by our tests."], "caution": "Some of these results are doubtful; see the notes after them.", "values": {"host_band_gap_eV": 3.15, "stable_charges": [2, 0, -2], "further_charges_may_be_stable": true, "transition_levels": [{"charges": "+2/0", "above_valence_band_eV": 0.47, "below_conduction_band_eV": 2.68}, {"charges": "0/-2", "above_valence_band_eV": 2.58, "below_conduction_band_eV": 0.56}]}, "structure": {"cell": {"a": 3.677, "b": 11.139, "c": 5.365}, "sites": [["Ga", "4d", 0, 0.1592, 0], ["S", "2a", 0, 0, 0.2434], ["S", "4d", 0, 0.3337, 0.236]], "relaxed_in": "r²SCAN", "starting_structure": "a calculated one from the Alexandria database"}, "ground_state": {"method": "r²SCAN", "program": "our DFT code", "energy_above_hull_meV_per_atom": 0, "magnetic_order": "none"}, "notes_on_the_results": {"notes": ["Charges from +2 to −2 were calculated, in a supercell of 50 atoms whose images lie 11.1 Å apart. There, at one mean-value k-point, away from Γ, VASP relaxed 14 defect structures with PBEsol, and then, with r²SCAN, the best at each charge that the defect held. A relaxation stops, often at its first step in the second functional, once it is predicted to gain under 4 meV more in the first or 8 meV in the second, and that gain is counted. One that runs out of steps may have up to 50 meV left. The size correction (after Kumagai and Oba) uses a static permittivity of 7.8 to 11.1 by axis. Of two sites it is on the one that is lowest at a charge of +2, by 0.75 eV in PBEsol. Its other charges were started only there, and on another site its levels may differ.", "VASP then ran DD-RSH-CAM on five of the defect's structures and on the perfect cell, with the atoms held. Those are the states that were stable in r²SCAN or might become so, and the hybrid hasn't tested any other charge. The valence-band top is the perfect cell's highest level, moved by r²SCAN's step from its k-point to the true top, and the gap of 3.1 eV is DD-RSH-CAM's by our DFT code. DD-RSH-CAM's share of exact exchange falls from 100% at short range to 18% at long range, which is the inverse of the crystal's electronic permittivity, and is half way between at 0.4 Å.", "As the Fermi level rises through the gap, the defect's charge goes from +2 to 0, then −2. (+2/0) lies 0.47 eV above the valence-band top and 2.68 eV below the conduction-band bottom. It takes more than one electron at once (negative U), and there the charge +1 lies 1.21 eV higher. (0/−2) lies 2.58 eV above the valence-band top and 0.56 eV below the conduction-band bottom. It takes more than one electron at once, but there the charge −1 lies 0.01 eV higher, so near that a negative U isn't shown.", "Counting from the valence-band top, the study from r²SCAN's energies, in HSE06's gap of 2.6 eV, has (+2/0) at 0.07 eV; (0/−1) at 2.05 eV; (−1/−2) at 2.14 eV. That puts (+2/0) 2.51 eV, (0/−1) 0.53 eV and (−1/−2) 0.45 eV below HSE06's conduction-band bottom.", "At a charge of +2, its 2 nearest Ga (at first 2.20 Å away) move about 0.85 Å outwards. At a charge of 0, its 2 nearest Ga (at first 2.20 Å away) move about 0.35 Å inwards. At a charge of −2, its 2 nearest Ga (at first 2.20 Å away) move about 0.5 Å inwards.", "Another form of this crystal is 3 meV per atom lower, so this one may be unstable to a distortion that this supercell can't hold."]}, "run_times": {"this_property": ["Our DFT code, r²SCAN DFPT permittivity and Born charges with their ground state (5 atoms, 128 k-points, further k-points of its own for the field's response): 54 s on 4 vCPUs (AMD EPYC).", "Our DFT code, RPA@r²SCAN dielectric matrix at one q-point with its ground state (5 atoms, 9 k-points, 986 empty bands, 150 eV screening cutoff): 23 s on 16 vCPUs (Intel Xeon).", "Our DFT code, DD-RSH-CAM single point (5 atoms, 72 k-points): 19 s on 16 vCPUs (Intel Xeon).", "Our DFT code, DD-RSH-CAM's screened stand-in single point with band energies (5 atoms, 72 k-points, bands at 2 k-points): 37 s on 16 vCPUs (Intel Xeon).", "Our DFT code, r²SCAN single point (5 atoms, 72 k-points): 5 s on 4 vCPUs (AMD EPYC).", "Our DFT code, HSE06 single point with band energies (5 atoms, 72 k-points, bands at 2 k-points): 21 s on 16 vCPUs (AMD EPYC).", "Our DFT code, r²SCAN single point with band energies (5 atoms, 243 k-points, bands at 4 k-points): 7 s on 4 vCPUs (AMD EPYC).", "Our DFT code, r²SCAN DFPT Γ-point phonons, permittivity and Born charges with their ground state (5 atoms, 128 k-points, further k-points of its own for the field's response): 19 s on 16 vCPUs (AMD EPYC).", "pydefect, finite-size charge corrections, 19 runs: 2 to 3 s each on 4 vCPUs, summing to 42 s.", "Its runs, timed or not, include those on the perfect crystal, and the semilocal search for the defect's structures."]}}